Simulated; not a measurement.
{"material": "amorphous SiO₂/largely crystalline HfO₂ with an oxide layer of 50% Li and 50% U", "family": "dipole layers between amorphous silica and largely crystalline hafnia", "design": {"dopant": "Li", "codopant": "U", "share": 50}, "added_cations_1e14_per_cm2": {"Li": 3.63, "U": 3.63}, "method": "Learned potentials made this structure. NEP89 quenched the two films, and PET-MAD relaxed them, and then, with every mass set to 25 u, melted the middle of the stack at 5000 K, held it at 3200 K for 4.5 ps, cooled it to 1400 K in 9 ps and then to 100 K, and relaxed it. r²SCAN at 500 eV (PAW, Γ point, dipole correction) then relaxed it for up to 12 steps, towards 0.12 eV/Å. Atoms tagged 0 stayed where the potentials put them, and those tagged 2 moved as one body. The undoped stacks' and crystalline oxides' values were calculated beforehand in the DFT code, with the same PAW files. A threshold shift is the vacuum step of a blank, which is the same stack with a layer of HfO₂, less this stack's.", "check_against_measurements": "This method missed its check: for six elements, differences between mean shifts were 0.32 V off, where 0.25 was allowed and predicting no change gives 0.44. That supports a large change's direction, and not its size. The other quantities are unchecked. No measured shift was compared for Li. No measured shift was compared for U.", "limits": "There is no silicon channel, gate metal or fixed charge, and the layer was put at the interface by hand. The potentials have no explicit long-range electrostatics. PET-MAD's energies favour large dipoles more than r²SCAN's do, so it probably exaggerates differences between layers. The slab's free faces can set its gap. The melt's height is fixed by an assumed volume for each oxide, which the added thickness mostly repeats.", "note": "This is one small glass. Its step scatters from glass to glass by 0.6 to 1.2 V, depending on the layer, so only the mean of many is a prediction. A state's shares are as the DFT code divides it among the atoms, and another division would give other shares.", "zero_of_the_shifts": "The blank only adds HfO₂ to HfO₂, which should shift nothing, yet its vacuum step lies 0.26 ± 0.05 V from that of the stack with no layer, for an unknown cause. So the zero of these shifts is unsure by about that much, and those from the blank were mostly more negative than the measured ones.", "threshold_shift_of_all_cells_V": {"mean": -0.603, "standard_error": 0.077, "cells": 122, "mean_from_the_stack_with_no_layer": -0.338}, "r2SCAN": {"vacuum_step_hafnia_less_silica_eV": 0.914, "slab_gap_eV": 0.3, "highest_filled_state_shares": {"Si": 0.0, "O": 0.95, "Hf": 0.05, "Li": 0.0, "U": 0.0}, "lowest_empty_state_shares": {"Si": 0.0, "O": 0.1, "Hf": 0.0, "Li": 0.0, "U": 0.89}, "threshold_shift_V": -2.442, "largest_force_left_eV_per_angstrom": 0.078, "dopants": {"Li": {"effective_coordination_number": 3.29, "oxygen_bond_angstrom": 1.948, "share_of_its_oxygens_on_Si": 0.54, "share_of_its_oxygens_on_Hf": 0.62}, "U": {"effective_coordination_number": 4.86, "oxygen_bond_angstrom": 2.032, "share_of_its_oxygens_on_Si": 0.4, "share_of_its_oxygens_on_Hf": 0.5}}, "Si_O_Si_bridges": 41, "oxygens_on_one_Si": 14, "O_O_bonds": 0}, "structure_from_the_learned_potentials": {"cell_angstrom": [10.5, 10.5, 29.0], "elements": "Si O O O O O O O O O Si O Si O O Si Si Si O O O O Si O O O O O Si O O Si O O O Si Si O O O O O O O O Si O Si O O Si Si Si O Si Si Si Si O O Si O O Si O O O Si O O Si O O O Hf Hf Hf O O Hf Hf O O O O Hf O O O Hf O O Hf O O O Hf O O Hf Hf Hf O Hf O O O O Hf O Hf O O O Hf Hf O O O O Hf O Hf O Hf O O O O Hf O O O O O O O Hf O O O O Hf Hf Li O O Li O Li O O O U U O O O O Li O O U O O U", "tags": "1011111110001011000010010010010011111100010010001011111110001100110001112112111111112222111212121212212112212222211121222121221212221121112112221111111111111111111111", "positions_angstrom": [[6.331, 4.101, 11.543], [1.604, 3.578, 8.565], [8.845, 1.545, 9.853], [9.863, 4.514, 9.879], [7.786, 4.78, 11.43], [8.341, 9.753, 9.894], [5.472, 4.737, 10.306], [5.629, 4.31, 12.963], [5.182, 0.135, 10.833], [5.848, 6.997, 8.928], [1.526, 3.075, 7.032], [8.261, 9.441, 5.301], [0.816, 10.331, 11.825], [1.726, 1.472, 6.967], [7.912, 2.868, 13.486], [9.825, 7.885, 16.424], [8.939, 3.014, 5.947], [4.393, 4.19, 6.974], [9.164, 0.213, 7.424], [5.529, 4.785, 5.915], [3.237, 1.404, 9.759], [5.599, 0.946, 6.129], [9.341, 0.075, 5.806], [5.087, 5.136, 17.321], [7.541, 5.536, 7.485], [2.897, 3.779, 6.368], [3.506, 3.057, 11.701], [0.413, 10.182, 5.544], [8.28, 0.438, 8.744], [2.1, 6.778, 12.393], [4.138, 5.215, 8.207], [7.196, 8.347, 5.933], [1.8, 5.047, 10.579], [9.866, 0.488, 12.143], [0.645, 9.993, 10.235], [3.904, 6.063, 16.625], [1.602, 9.028, 9.358], [1.231, 9.788, 17.712], [1.435, 9.415, 7.784], [3.192, 10.084, 5.896], [8.231, 4.339, 5.244], [3.054, 5.266, 15.485], [5.116, 2.912, 7.67], [6.744, 0.899, 8.459], [8.383, 6.687, 9.658], [7.1, 5.345, 5.925], [7.702, 2.66, 6.971], [7.386, 6.855, 8.429], [3.074, 9.284, 9.987], [7.171, 6.848, 5.245], [0.857, 3.929, 9.948], [4.796, 5.939, 9.483], [2.493, 1.994, 11.174], [2.119, 0.722, 12.121], [4.075, 10.493, 9.659], [8.968, 5.596, 10.701], [8.675, 0.418, 11.049], [1.708, 10.411, 6.528], [7.702, 8.119, 7.462], [9.097, 1.572, 5.155], [5.98, 1.118, 11.873], [5.485, 1.406, 13.363], [4.488, 10.1, 8.125], [6.295, 1.896, 7.268], [1.332, 7.484, 9.771], [4.94, 7.226, 16.005], [5.653, 8.899, 5.951], [4.717, 10.113, 6.516], [10.487, 3.394, 6.458], [1.009, 2.579, 10.814], [2.219, 6.563, 10.808], [3.773, 6.712, 10.413], [4.736, 5.948, 23.845], [8.992, 6.096, 20.331], [1.284, 4.261, 15.719], [6.175, 9.451, 22.318], [10.286, 5.651, 18.878], [0.606, 7.902, 15.377], [9.796, 6.444, 11.8], [9.019, 2.716, 17.386], [7.567, 4.456, 19.734], [8.932, 8.785, 13.842], [1.052, 9.346, 20.192], [9.441, 3.804, 19.083], [2.294, 5.95, 23.793], [0.924, 2.45, 22.313], [9.986, 9.45, 23.844], [5.06, 0.701, 22.027], [7.995, 5.969, 18.216], [6.788, 6.296, 16.661], [9.806, 4.036, 16.168], [10.309, 7.7, 22.03], [1.922, 8.111, 18.8], [5.061, 7.699, 22.031], [8.712, 6.867, 15.82], [10.31, 4.201, 22.029], [0.02, 0.211, 19.136], [2.294, 2.451, 23.786], [7.436, 0.406, 12.085], [8.84, 4.199, 23.422], [6.177, 2.45, 22.323], [7.641, 7.7, 19.708], [9.986, 5.95, 23.844], [1.828, 0.762, 16.215], [3.836, 9.03, 18.381], [5.06, 4.199, 22.03], [2.336, 0.698, 21.831], [1.261, 6.336, 19.945], [0.925, 5.951, 22.318], [2.294, 9.454, 23.791], [3.588, 4.198, 23.419], [7.545, 2.453, 23.8], [7.588, 4.196, 21.838], [3.834, 3.476, 19.322], [2.012, 2.85, 18.769], [5.162, 2.712, 18.056], [7.588, 0.706, 21.838], [9.142, 9.333, 16.596], [7.587, 7.7, 21.837], [4.735, 9.449, 23.842], [3.588, 0.698, 23.416], [8.805, 9.406, 19.583], [6.174, 5.949, 22.32], [3.156, 1.772, 17.563], [3.589, 7.698, 23.42], [7.545, 9.454, 23.791], [8.751, 1.22, 18.753], [2.338, 4.202, 21.832], [0.895, 1.908, 20.092], [8.839, 7.7, 23.421], [9.988, 2.449, 23.842], [10.309, 0.7, 22.026], [6.617, 8.102, 17.839], [7.113, 3.43, 17.865], [4.735, 2.448, 23.845], [1.33, 4.448, 17.789], [0.319, 5.392, 14.201], [7.179, 0.52, 19.72], [7.545, 5.951, 23.793], [0.466, 1.738, 17.548], [5.136, 2.737, 15.923], [2.337, 7.7, 21.836], [0.925, 9.45, 22.317], [8.84, 0.7, 23.421], [3.792, 4.792, 20.552], [0.892, 9.015, 12.726], [0.023, 7.391, 17.827], [8.932, 5.12, 14.973], [2.881, 6.769, 17.642], [4.521, 3.01, 10.0], [6.291, 5.961, 20.209], [6.449, 2.531, 20.13], [1.85, 2.516, 15.191], [5.088, 9.386, 16.943], [6.475, 2.964, 14.598], [0.086, 0.376, 14.983], [6.311, 9.292, 20.233], [3.508, 10.149, 15.888], [5.825, 0.775, 18.173], [3.737, 4.271, 13.058], [6.243, 2.526, 11.053], [8.112, 1.552, 15.84], [0.318, 7.222, 13.457], [7.09, 4.836, 15.303], [6.447, 9.796, 15.592], [8.669, 10.395, 14.815]]}, "structure_after_r2SCAN": {"cell_angstrom": [10.5, 10.5, 29.0], "elements": "Si O O O O O O O O O Si O Si O O Si Si Si O O O O Si O O O O O Si O O Si O O O Si Si O O O O O O O O Si O Si O O Si Si Si O Si Si Si Si O O Si O O Si O O O Si O O Si O O O Hf Hf Hf O O Hf Hf O O O O Hf O O O Hf O O Hf O O O Hf O O Hf Hf Hf O Hf O O O O Hf O Hf O O O Hf Hf O O O O Hf O Hf O Hf O O O O Hf O O O O O O O Hf O O O O Hf Hf Li O O Li O Li O O O U U O O O O Li O O U O O U", "tags": "1011111110001011000010010010010011111100010010001011111110001100110001112112111111112222111212121212212112212222211121222121221212221121112112221111111111111111111111", "positions_angstrom": [[6.324, 4.032, 11.567], [1.604, 3.578, 8.565], [8.844, 1.507, 9.884], [9.85, 4.478, 9.827], [7.784, 4.692, 11.411], [8.334, 9.713, 9.85], [5.461, 4.713, 10.337], [5.664, 4.209, 13.008], [5.171, 0.067, 10.805], [5.848, 6.997, 8.928], [1.526, 3.075, 7.032], [8.261, 9.441, 5.301], [0.807, 10.23, 11.84], [1.726, 1.472, 6.967], [7.884, 2.651, 13.397], [9.909, 7.638, 16.438], [8.939, 3.014, 5.947], [4.393, 4.19, 6.974], [9.164, 0.213, 7.424], [5.529, 4.785, 5.915], [3.209, 1.38, 9.791], [5.599, 0.946, 6.129], [9.341, 0.075, 5.806], [5.154, 4.983, 17.227], [7.541, 5.536, 7.485], [2.897, 3.779, 6.368], [3.452, 3.03, 11.757], [0.413, 10.182, 5.544], [8.28, 0.438, 8.744], [2.091, 6.698, 12.392], [4.138, 5.215, 8.207], [7.196, 8.347, 5.933], [1.79, 5.009, 10.569], [9.833, 0.333, 12.159], [0.633, 9.941, 10.236], [3.989, 5.834, 16.432], [1.592, 8.991, 9.352], [1.354, 9.482, 17.667], [1.435, 9.415, 7.784], [3.192, 10.084, 5.896], [8.231, 4.339, 5.244], [3.228, 4.947, 15.282], [5.116, 2.912, 7.67], [6.744, 0.899, 8.459], [8.368, 6.652, 9.667], [7.1, 5.345, 5.925], [7.702, 2.66, 6.971], [7.386, 6.855, 8.429], [3.063, 9.25, 9.968], [7.171, 6.848, 5.245], [0.843, 3.898, 9.947], [4.809, 5.919, 9.495], [2.453, 1.962, 11.211], [2.069, 0.678, 12.133], [4.049, 10.473, 9.656], [8.947, 5.528, 10.682], [8.66, 0.338, 11.045], [1.708, 10.411, 6.528], [7.702, 8.119, 7.462], [9.097, 1.572, 5.155], [5.959, 1.041, 11.851], [5.428, 1.283, 13.337], [4.488, 10.1, 8.125], [6.295, 1.896, 7.268], [1.331, 7.44, 9.752], [5.057, 7.009, 15.84], [5.653, 8.899, 5.951], [4.717, 10.113, 6.516], [10.487, 3.394, 6.458], [0.976, 2.55, 10.812], [2.215, 6.519, 10.797], [3.766, 6.692, 10.403], [4.873, 5.546, 23.821], [9.159, 5.726, 20.279], [1.414, 3.988, 15.669], [6.312, 9.049, 22.294], [10.438, 5.34, 18.807], [0.69, 7.724, 15.374], [9.8, 6.323, 11.803], [9.136, 2.385, 17.339], [7.733, 4.105, 19.729], [9.051, 8.444, 13.776], [1.169, 8.976, 20.136], [9.58, 3.5, 18.991], [2.432, 5.548, 23.77], [1.062, 2.048, 22.289], [10.124, 9.047, 23.821], [5.197, 0.298, 22.003], [8.069, 5.732, 18.19], [6.877, 5.983, 16.631], [9.951, 3.743, 16.146], [10.446, 7.298, 22.006], [2.079, 7.787, 18.754], [5.198, 7.296, 22.007], [8.84, 6.602, 15.803], [10.448, 3.798, 22.005], [0.154, -0.116, 19.131], [2.432, 2.048, 23.762], [7.401, 0.308, 12.046], [8.978, 3.796, 23.398], [6.315, 2.047, 22.299], [7.782, 7.331, 19.734], [10.124, 5.547, 23.82], [1.941, 0.469, 16.25], [3.978, 8.667, 18.385], [5.198, 3.796, 22.006], [2.473, 0.295, 21.807], [1.463, 5.977, 19.813], [1.063, 5.548, 22.295], [2.432, 9.051, 23.767], [3.725, 3.795, 23.395], [7.683, 2.05, 23.777], [7.726, 3.793, 21.814], [3.985, 3.123, 19.267], [2.157, 2.52, 18.742], [5.359, 2.284, 18.115], [7.725, 0.303, 21.814], [9.204, 9.074, 16.614], [7.724, 7.297, 21.813], [4.873, 9.046, 23.818], [3.726, 0.296, 23.392], [8.928, 9.061, 19.571], [6.312, 5.546, 22.296], [3.256, 1.363, 17.564], [3.727, 7.296, 23.396], [7.682, 9.051, 23.767], [8.88, 0.894, 18.722], [2.475, 3.799, 21.808], [1.036, 1.575, 20.056], [8.977, 7.297, 23.397], [10.126, 2.046, 23.818], [10.446, 0.297, 22.003], [6.678, 7.896, 17.717], [7.222, 3.156, 17.862], [4.873, 2.045, 23.821], [1.518, 4.108, 17.7], [0.452, 5.25, 14.207], [7.35, 0.104, 19.717], [7.683, 5.548, 23.769], [0.584, 1.417, 17.525], [5.258, 2.469, 15.993], [2.475, 7.297, 21.812], [1.062, 9.048, 22.293], [8.978, 0.297, 23.397], [3.923, 4.369, 20.575], [0.968, 8.906, 12.708], [0.114, 7.103, 17.809], [9.082, 4.853, 14.97], [2.874, 6.55, 17.334], [4.47, 2.998, 10.065], [6.449, 5.59, 20.179], [6.565, 2.112, 20.066], [1.917, 2.203, 15.195], [5.21, 9.044, 16.892], [6.517, 2.727, 14.594], [0.012, 0.132, 14.99], [6.448, 8.888, 20.194], [3.698, 9.806, 15.884], [5.976, 0.334, 18.107], [3.77, 4.238, 13.208], [6.195, 2.466, 11.046], [8.108, 1.374, 15.807], [0.313, 7.101, 13.467], [7.243, 4.545, 15.303], [6.758, 9.556, 15.353], [8.653, 10.11, 14.834]]}, "run_times": ["melt and quench of 2 cells with the learned potential PET-MAD, 64 runs (166 atoms): 2,204 to 5,526 s each on 4 vCPUs (AMD EPYC, Intel Xeon).", "r²SCAN relaxation, 127 runs (166 atoms): 460 to 5,782 s each on 16 vCPUs (AMD EPYC, Intel Xeon).", "HSE06 single point, 4 runs (166 atoms): 668 to 1,312 s each on 16 vCPUs (AMD EPYC, Intel Xeon)."]}